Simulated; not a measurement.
{"material": "amorphous Si₃N₄ on GaN", "family": "amorphous insulators on GaN and silicon carbide", "design": {"channel": "GaN", "host": "Si", "guest": null, "share": 0.4, "nitrogen": 1}, "what": "band alignment of amorphous Si₃N₄ on GaN(0001)", "method": "The line-up is the mean of 10 stacks in r²SCAN, and the insulator's edges are the median of 4 vibrating cells in dielectric-dependent PBE0. All were quenched with the learned potential PET-MAD. The channel's edges are HSE06's, with spin–orbit coupling. The code is our DFT code, but for the channel's lattice and spin–orbit shift and the permittivity, which are VASP's. The interfaces are abrupt, with no interlayer. A stack has a gap if r²SCAN gives it over 0.3 eV at its one k-point. The others are averaged in, and the barriers are unsound if they are the majority. The optical permittivity is from r²SCAN in VASP.", "check_against_measurements": {"summary": "Barriers for holes were compared with 18 photoemission values from three groups, mostly of simple oxides on GaN. A change of insulator within one group's values was 0.63 eV off, against 1.03 eV for predicting no change, but among the metal oxides alone it was hardly better than predicting no change. Barriers for electrons failed the same check (1.6 eV off, no better than no change), and oxynitrides, the interface's own dipole and the other properties are unchecked.", "properties": {"barrier for holes": {"bar": "missed, with an error in a change of 0.63 eV, where 0.5 was allowed and predicting no change gives 1.03", "least_change_taken_as_resolved": "0.65 eV"}}, "failed": {"barrier for electrons": "an error in a change of 1.63 eV, against a bar of 0.50 and 1.60 for predicting no change"}}, "known_limit": "Against 12 measured cases on GaN and SiC, ten of this method's conduction edges were within about 0.8 eV, as often high as low. MgO's was about 3 eV too low, and that of an oxide of Al and Ti 1.5 eV too high. So a change in the barrier for electrons between insulators was no better than predicting none.", "caveats": ["By our own rule, a cell is partly crystallised if its cations' strongest Bragg peak is over half a perfect crystal's. Glassy ones have 0.15 to 0.4 of it, and some lie between.", "The hybrid's gaps of these glasses can miss those of real films by about 2 eV either way. Silica's is 9.9 eV against a measured 8.9 (Afanas'ev and Stesmans, 2000), and MgO's barriers on GaN are 2.3 eV for holes and 0.1 for electrons, against a measured 1.2 and 2.8 (Supardan and colleagues, 2019)."], "against_photoemission": "In this design's mean, the barrier for holes is 0.41 eV above one group's measured value.", "percent_of_stacks_with_a_gap": 60.0, "channel_gap_ev": 3.154, "values": {"electron_barrier_ev": 1.587, "hole_barrier_ev": -0.087, "insulator_gap_ev": 4.655, "density_g_cm3": 2.773, "optical_permittivity": 3.871}, "standard_errors_of_sampling": {"electron_barrier_ev": 0.249, "hole_barrier_ev": 0.226, "insulator_gap_ev": 0.161, "density_g_cm3": 0.028, "optical_permittivity": 0.023}, "partly_crystallised_but_counted_with_the_rest": {"stacks": "0 of 10", "cells_of_the_glass": "0 of 4"}, "definitions": "The barrier for holes is the channel's valence edge less the insulator's, and that for electrons is the insulator's conduction edge less the channel's. By our own rule, the glass's valence edge passes over one filled level for every 20 anions, which in oxides usually puts it 0.2 to 0.7 eV under the highest, and with nitrogen can put it further. Its conduction edge passes over up to as many empty levels that are spread over fewer than ten atoms.", "run_times": ["r²SCAN and HSE06 on the channel's crystal in our DFT code (4 atoms): 11 s on 16 vCPUs (Intel Xeon).", "melt, quench and vibrations of the glass with PET-MAD, 6 runs (133 atoms): 1,193 to 2,616 s each on 4 vCPUs (AMD EPYC, Intel Xeon).", "r²SCAN relaxation of the glass in our DFT code, 4 runs (133 atoms): 79 to 290 s each on 16 vCPUs (AMD EPYC, Intel Xeon).", "levels of the glass in our DFT code, once with HSE06 and twice with dielectric-dependent PBE0, 4 runs (133 atoms): 159 to 554 s each on 16 vCPUs (AMD EPYC).", "r²SCAN relaxation of the glass in our DFT code, with no result, 2 runs: 426 to 489 s each on 16 vCPUs (AMD EPYC, Intel Xeon).", "melt and quench of the insulator on the channel with PET-MAD, 10 runs (314 atoms): 800 to 1,929 s each on 16 vCPUs (AMD EPYC, Intel Xeon).", "r²SCAN relaxation of the stack in our DFT code, 10 runs (404 atoms): 319 to 2,938 s each on 16 vCPUs (AMD EPYC, Intel Xeon)."]}